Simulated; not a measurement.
{"series": "Ions by the loss of X from Hf(NMe2)2X, in the gas", "what_changes": "the ligand X", "about": "These values are gathered from the members' own records, and the series may have further members that aren't given here. A pair of members is compared in the methods that have both. The methods disagree on it if two put it in opposite orders, each by more than any stated margin, and it's otherwise too close to tell if one is within that margin. Signs are counted likewise. A percentage is null where the mean size is within the margin. Agreement between methods doesn't show that they're right.", "quantities": [{"quantity": "the threshold at 0 K of dissociative attachment, with the electron on what is lost, in eV", "methods_and_checks": ["A threshold is the least energy that an electron has to bring for the parts at rest, with no barrier or resonance calculated, and a negative one means that the step gives out energy. Single points in PySCF, in a triple-zeta basis with diffuse functions (quadruple zeta for CCSD(T)), on ωB97X-D3(BJ) structures, with a shared spin–orbit shift and, unless the value is vertical, zero-point energy. A member may never have been made. Each ion has the lowest form that any start reached. Other isomers weren't searched for, and may lie lower. Thresholds of attachment aren't checked against measurements."], "members": [{"member": "e⁻ + HfCp(NMe2)2 → Hf(NMe2)2 + Cp⁻ (X = Cp)", "ωB97M-V": 2.38, "PBE0-D3(BJ)": 2.51, "r²SCAN-D4": 2.7, "B2GP-PLYP-D3(BJ)": 2.48}, {"member": "e⁻ + Hf(MeCp)(NMe2)2 → Hf(NMe2)2 + MeCp⁻ (X = MeCp, methylcyclopentadienyl)", "ωB97M-V": 2.52, "PBE0-D3(BJ)": 2.63, "r²SCAN-D4": 2.8, "B2GP-PLYP-D3(BJ)": 2.62}, {"member": "e⁻ + Hf(EtCp)(NMe2)2 → Hf(NMe2)2 + EtCp⁻ (X = EtCp, ethylcyclopentadienyl)", "ωB97M-V": 2.51, "PBE0-D3(BJ)": 2.62, "r²SCAN-D4": 2.78, "B2GP-PLYP-D3(BJ)": 2.6}, {"member": "e⁻ + HfH(NMe2)2 → Hf(NMe2)2 + H⁻ (X = H)", "ωB97M-V": 2.18, "PBE0-D3(BJ)": 2.46, "r²SCAN-D4": 2.65, "B2GP-PLYP-D3(BJ)": 2.4, "CCSD(T)": 2.1}, {"member": "e⁻ + HfMe(NMe2)2 → Hf(NMe2)2 + CH3⁻ (X = Me)", "ωB97M-V": 2.86, "PBE0-D3(BJ)": 3.13, "r²SCAN-D4": 3.31, "B2GP-PLYP-D3(BJ)": 2.96}, {"member": "e⁻ + HfEt(NMe2)2 → Hf(NMe2)2 + C2H5⁻ (X = Et)", "ωB97M-V": 2.89, "PBE0-D3(BJ)": 3.18, "r²SCAN-D4": 3.35, "B2GP-PLYP-D3(BJ)": 3.02}, {"member": "e⁻ + HfF(NMe2)2 → Hf(NMe2)2 + F⁻ (X = F)", "ωB97M-V": 3.31, "PBE0-D3(BJ)": 3.52, "r²SCAN-D4": 3.84, "B2GP-PLYP-D3(BJ)": 3.36}, {"member": "e⁻ + HfCl(NMe2)2 → Hf(NMe2)2 + Cl⁻ (X = Cl)", "ωB97M-V": 1.55, "PBE0-D3(BJ)": 1.79, "r²SCAN-D4": 2.03, "B2GP-PLYP-D3(BJ)": 1.71}, {"member": "e⁻ + HfBr(NMe2)2 → Hf(NMe2)2 + Br⁻ (X = Br)", "ωB97M-V": 1.16, "PBE0-D3(BJ)": 1.39, "r²SCAN-D4": 1.62, "B2GP-PLYP-D3(BJ)": 1.35}, {"member": "e⁻ + HfI(NMe2)2 → Hf(NMe2)2 + I⁻ (X = I)", "ωB97M-V": 0.66, "PBE0-D3(BJ)": 0.92, "r²SCAN-D4": 1.12, "B2GP-PLYP-D3(BJ)": 0.92}, {"member": "e⁻ + Hf(NH2)(NMe2)2 → Hf(NMe2)2 + NH2⁻ (X = NH2, amido)", "ωB97M-V": 3.54, "PBE0-D3(BJ)": 3.79, "r²SCAN-D4": 3.99, "B2GP-PLYP-D3(BJ)": 3.62}, {"member": "e⁻ + Hf(NMe2)3 → Hf(NMe2)2 + NMe2⁻ (X = NMe2, dimethylamido)", "ωB97M-V": 3.16, "PBE0-D3(BJ)": 3.35, "r²SCAN-D4": 3.52, "B2GP-PLYP-D3(BJ)": 3.33}, {"member": "e⁻ + Hf(NMe2)2(NEtMe) → Hf(NMe2)2 + NEtMe⁻ (X = NEtMe, ethylmethylamido)", "ωB97M-V": 3.04, "PBE0-D3(BJ)": 3.24, "r²SCAN-D4": 3.39, "B2GP-PLYP-D3(BJ)": 3.21}, {"member": "e⁻ + Hf(NMe2)2(OH) → Hf(NMe2)2 + OH⁻ (X = OH, hydroxo)", "ωB97M-V": 3.65, "PBE0-D3(BJ)": 3.86, "r²SCAN-D4": 4.11, "B2GP-PLYP-D3(BJ)": 3.7}, {"member": "e⁻ + Hf(NMe2)2(OMe) → Hf(NMe2)2 + OCH3⁻ (X = OMe, methoxo)", "ωB97M-V": 3.37, "PBE0-D3(BJ)": 3.53, "r²SCAN-D4": 3.75, "B2GP-PLYP-D3(BJ)": 3.5}, {"member": "e⁻ + Hf(NMe2)2(OEt) → Hf(NMe2)2 + OEt⁻ (X = OEt, ethoxo)", "ωB97M-V": 3.27, "PBE0-D3(BJ)": 3.42, "r²SCAN-D4": 3.62, "B2GP-PLYP-D3(BJ)": 3.39}, {"member": "e⁻ + Hf(NMe2)2(OiPr) → Hf(NMe2)2 + OiPr⁻ (X = OiPr, isopropoxo)", "ωB97M-V": 3.22, "PBE0-D3(BJ)": 3.38, "r²SCAN-D4": 3.57, "B2GP-PLYP-D3(BJ)": 3.34}], "agreement": {"margin": 0.05, "all methods": {"on_each_member's_sign": {"agree": 17, "disagree": 0}, "on_each_pair's_order": {"agree": 126, "disagree": 1, "too_close_to_tell": 9}}, "PBE0-D3(BJ) against ωB97M-V": {"on_each_member's_sign": {"agree": 17, "disagree": 0}, "on_each_pair's_order": {"agree": 129, "disagree": 0, "too_close_to_tell": 7}, "mean_difference": 0.203, "mean_absolute_difference_as_percent_of_the_mean_size": 7.6, "mean_absolute_difference_in_changes_between_members_as_percent_of_their_mean_size": 7.3}, "r²SCAN-D4 against ωB97M-V": {"on_each_member's_sign": {"agree": 17, "disagree": 0}, "on_each_pair's_order": {"agree": 128, "disagree": 1, "too_close_to_tell": 7}, "mean_difference": 0.405, "mean_absolute_difference_as_percent_of_the_mean_size": 15.2, "mean_absolute_difference_in_changes_between_members_as_percent_of_their_mean_size": 9.3}, "B2GP-PLYP-D3(BJ) against ωB97M-V": {"on_each_member's_sign": {"agree": 17, "disagree": 0}, "on_each_pair's_order": {"agree": 129, "disagree": 0, "too_close_to_tell": 7}, "mean_difference": 0.132, "mean_absolute_difference_as_percent_of_the_mean_size": 4.9, "mean_absolute_difference_in_changes_between_members_as_percent_of_their_mean_size": 6.9}}}, {"quantity": "the threshold at 0 K of dissociative ionisation, in eV", "methods_and_checks": ["A threshold is the least energy that an electron has to bring for the parts at rest, with no barrier or resonance calculated, and a negative one means that the step gives out energy. Single points in PySCF, in a triple-zeta basis with diffuse functions (quadruple zeta for CCSD(T)), on ωB97X-D3(BJ) structures, with a shared spin–orbit shift and, unless the value is vertical, zero-point energy. A member may never have been made. Each ion has the lowest form that any start reached. Other isomers weren't searched for, and may lie lower. The check that follows covers only the members that are marked as within it. On 16 measured thresholds of dissociative ionisation (of halomethanes, three hydrides and three carbonyls), ωB97M-V is off by a mean of 0.25 eV (2.1%), which passes the limit of 3% that was set beforehand, as do its trends."], "members": [{"member": "e⁻ + HfCp(NMe2)2 → Hf(NMe2)2⁺ + Cp + 2 e⁻ (X = Cp)", "ωB97M-V": 10.04, "PBE0-D3(BJ)": 9.85, "r²SCAN-D4": 9.83, "B2GP-PLYP-D3(BJ)": 10.03}, {"member": "e⁻ + Hf(MeCp)(NMe2)2 → Hf(NMe2)2⁺ + MeCp + 2 e⁻ (X = MeCp, methylcyclopentadienyl)", "ωB97M-V": 10.0, "PBE0-D3(BJ)": 9.79, "r²SCAN-D4": 9.75, "B2GP-PLYP-D3(BJ)": 9.99}, {"member": "e⁻ + Hf(EtCp)(NMe2)2 → Hf(NMe2)2⁺ + EtCp + 2 e⁻ (X = EtCp, ethylcyclopentadienyl)", "ωB97M-V": 10.05, "PBE0-D3(BJ)": 9.84, "r²SCAN-D4": 9.79, "B2GP-PLYP-D3(BJ)": 10.05}, {"member": "e⁻ + HfH(NMe2)2 → Hf(NMe2)2⁺ + H + 2 e⁻ (X = H)", "ωB97M-V": 8.82, "PBE0-D3(BJ)": 8.65, "r²SCAN-D4": 8.77, "B2GP-PLYP-D3(BJ)": 8.62, "CCSD(T)": 8.77}, {"member": "e⁻ + HfMe(NMe2)2 → Hf(NMe2)2⁺ + CH3 + 2 e⁻ (X = Me)", "ωB97M-V": 8.79, "PBE0-D3(BJ)": 8.67, "r²SCAN-D4": 8.62, "B2GP-PLYP-D3(BJ)": 8.63}, {"member": "e⁻ + HfEt(NMe2)2 → Hf(NMe2)2⁺ + C2H5 + 2 e⁻ (X = Et)", "ωB97M-V": 8.52, "PBE0-D3(BJ)": 8.4, "r²SCAN-D4": 8.35, "B2GP-PLYP-D3(BJ)": 8.4}, {"member": "e⁻ + HfF(NMe2)2 → Hf(NMe2)2⁺ + F + 2 e⁻ (X = F)", "ωB97M-V": 12.52, "PBE0-D3(BJ)": 12.36, "r²SCAN-D4": 12.57, "B2GP-PLYP-D3(BJ)": 12.44}, {"member": "e⁻ + HfCl(NMe2)2 → Hf(NMe2)2⁺ + Cl + 2 e⁻ (X = Cl)", "ωB97M-V": 11.01, "PBE0-D3(BJ)": 10.92, "r²SCAN-D4": 11.04, "B2GP-PLYP-D3(BJ)": 10.93}, {"member": "e⁻ + HfBr(NMe2)2 → Hf(NMe2)2⁺ + Br + 2 e⁻ (X = Br)", "ωB97M-V": 10.26, "PBE0-D3(BJ)": 10.27, "r²SCAN-D4": 10.39, "B2GP-PLYP-D3(BJ)": 10.3}, {"member": "e⁻ + HfI(NMe2)2 → Hf(NMe2)2⁺ + I + 2 e⁻ (X = I)", "ωB97M-V": 9.46, "PBE0-D3(BJ)": 9.5, "r²SCAN-D4": 9.56, "B2GP-PLYP-D3(BJ)": 9.55}, {"member": "e⁻ + Hf(NH2)(NMe2)2 → Hf(NMe2)2⁺ + NH2 + 2 e⁻ (X = NH2, amido)", "ωB97M-V": 10.08, "PBE0-D3(BJ)": 9.94, "r²SCAN-D4": 9.96, "B2GP-PLYP-D3(BJ)": 9.98}, {"member": "e⁻ + Hf(NMe2)3 → Hf(NMe2)2⁺ + NMe2 + 2 e⁻ (X = NMe2, dimethylamido)", "ωB97M-V": 9.5, "PBE0-D3(BJ)": 9.36, "r²SCAN-D4": 9.36, "B2GP-PLYP-D3(BJ)": 9.51}, {"member": "e⁻ + Hf(NMe2)2(NEtMe) → Hf(NMe2)2⁺ + NEtMe + 2 e⁻ (X = NEtMe, ethylmethylamido)", "ωB97M-V": 9.48, "PBE0-D3(BJ)": 9.34, "r²SCAN-D4": 9.33, "B2GP-PLYP-D3(BJ)": 9.49}, {"member": "e⁻ + Hf(NMe2)2(OH) → Hf(NMe2)2⁺ + OH + 2 e⁻ (X = OH, hydroxo)", "ωB97M-V": 11.23, "PBE0-D3(BJ)": 11.05, "r²SCAN-D4": 11.16, "B2GP-PLYP-D3(BJ)": 11.16}, {"member": "e⁻ + Hf(NMe2)2(OMe) → Hf(NMe2)2⁺ + OCH3 + 2 e⁻ (X = OMe, methoxo)", "ωB97M-V": 10.7, "PBE0-D3(BJ)": 10.51, "r²SCAN-D4": 10.58, "B2GP-PLYP-D3(BJ)": 10.72}, {"member": "e⁻ + Hf(NMe2)2(OEt) → Hf(NMe2)2⁺ + OEt + 2 e⁻ (X = OEt, ethoxo)", "note": "OEt keeps 1 imaginary mode, of up to 64i cm⁻¹, which pushing the atoms that way didn't remove.", "ωB97M-V": 10.69, "PBE0-D3(BJ)": 10.5, "r²SCAN-D4": 10.56, "B2GP-PLYP-D3(BJ)": 10.72}, {"member": "e⁻ + Hf(NMe2)2(OiPr) → Hf(NMe2)2⁺ + OiPr + 2 e⁻ (X = OiPr, isopropoxo)", "ωB97M-V": 10.82, "PBE0-D3(BJ)": 10.62, "r²SCAN-D4": 10.68, "B2GP-PLYP-D3(BJ)": 10.84}], "agreement": {"margin": 0.05, "all methods": {"on_each_member's_sign": {"agree": 17, "disagree": 0}, "on_each_pair's_order": {"agree": 125, "disagree": 1, "too_close_to_tell": 10}}, "PBE0-D3(BJ) against ωB97M-V": {"on_each_member's_sign": {"agree": 17, "disagree": 0}, "on_each_pair's_order": {"agree": 126, "disagree": 0, "too_close_to_tell": 10}, "mean_difference": -0.141, "mean_absolute_difference_as_percent_of_the_mean_size": 1.5, "mean_absolute_difference_in_changes_between_members_as_percent_of_their_mean_size": 6.5}, "r²SCAN-D4 against ωB97M-V": {"on_each_member's_sign": {"agree": 17, "disagree": 0}, "on_each_pair's_order": {"agree": 126, "disagree": 0, "too_close_to_tell": 10}, "mean_difference": -0.0982, "mean_absolute_difference_as_percent_of_the_mean_size": 1.3, "mean_absolute_difference_in_changes_between_members_as_percent_of_their_mean_size": 11.4}, "B2GP-PLYP-D3(BJ) against ωB97M-V": {"on_each_member's_sign": {"agree": 17, "disagree": 0}, "on_each_pair's_order": {"agree": 125, "disagree": 0, "too_close_to_tell": 11}, "mean_difference": -0.0359, "mean_absolute_difference_as_percent_of_the_mean_size": 0.6, "mean_absolute_difference_in_changes_between_members_as_percent_of_their_mean_size": 7.8}}}, {"quantity": "the threshold at 0 K of dissociative attachment, with the electron on what remains, in eV", "methods_and_checks": ["A threshold is the least energy that an electron has to bring for the parts at rest, with no barrier or resonance calculated, and a negative one means that the step gives out energy. Single points in PySCF, in a triple-zeta basis with diffuse functions (quadruple zeta for CCSD(T)), on ωB97X-D3(BJ) structures, with a shared spin–orbit shift and, unless the value is vertical, zero-point energy. A member may never have been made. Each ion has the lowest form that any start reached. Other isomers weren't searched for, and may lie lower. Thresholds of attachment aren't checked against measurements."], "members": [{"member": "e⁻ + HfCp(NMe2)2 → Hf(NMe2)2⁻ + Cp (X = Cp)", "ωB97M-V": 4.26, "PBE0-D3(BJ)": 4.16, "r²SCAN-D4": 4.14, "B2GP-PLYP-D3(BJ)": 4.37}, {"member": "e⁻ + Hf(MeCp)(NMe2)2 → Hf(NMe2)2⁻ + MeCp (X = MeCp, methylcyclopentadienyl)", "ωB97M-V": 4.21, "PBE0-D3(BJ)": 4.09, "r²SCAN-D4": 4.06, "B2GP-PLYP-D3(BJ)": 4.33}, {"member": "e⁻ + Hf(EtCp)(NMe2)2 → Hf(NMe2)2⁻ + EtCp (X = EtCp, ethylcyclopentadienyl)", "ωB97M-V": 4.27, "PBE0-D3(BJ)": 4.14, "r²SCAN-D4": 4.1, "B2GP-PLYP-D3(BJ)": 4.39}, {"member": "e⁻ + HfH(NMe2)2 → Hf(NMe2)2⁻ + H (X = H)", "ωB97M-V": 3.03, "PBE0-D3(BJ)": 2.96, "r²SCAN-D4": 3.08, "B2GP-PLYP-D3(BJ)": 2.96, "CCSD(T)": 2.88}, {"member": "e⁻ + HfMe(NMe2)2 → Hf(NMe2)2⁻ + CH3 (X = Me)", "ωB97M-V": 3.01, "PBE0-D3(BJ)": 2.98, "r²SCAN-D4": 2.93, "B2GP-PLYP-D3(BJ)": 2.97}, {"member": "e⁻ + HfEt(NMe2)2 → Hf(NMe2)2⁻ + C2H5 (X = Et)", "ωB97M-V": 2.74, "PBE0-D3(BJ)": 2.7, "r²SCAN-D4": 2.66, "B2GP-PLYP-D3(BJ)": 2.74}, {"member": "e⁻ + HfF(NMe2)2 → Hf(NMe2)2⁻ + F (X = F)", "ωB97M-V": 6.74, "PBE0-D3(BJ)": 6.66, "r²SCAN-D4": 6.88, "B2GP-PLYP-D3(BJ)": 6.77}, {"member": "e⁻ + HfCl(NMe2)2 → Hf(NMe2)2⁻ + Cl (X = Cl)", "ωB97M-V": 5.23, "PBE0-D3(BJ)": 5.22, "r²SCAN-D4": 5.36, "B2GP-PLYP-D3(BJ)": 5.27}, {"member": "e⁻ + HfBr(NMe2)2 → Hf(NMe2)2⁻ + Br (X = Br)", "ωB97M-V": 4.48, "PBE0-D3(BJ)": 4.57, "r²SCAN-D4": 4.7, "B2GP-PLYP-D3(BJ)": 4.64}, {"member": "e⁻ + HfI(NMe2)2 → Hf(NMe2)2⁻ + I (X = I)", "note": "The spin–orbit shift, which is only rough for a transition metal's ions, is 0.32 eV for this value.", "ωB97M-V": 3.68, "PBE0-D3(BJ)": 3.8, "r²SCAN-D4": 3.87, "B2GP-PLYP-D3(BJ)": 3.89}, {"member": "e⁻ + Hf(NH2)(NMe2)2 → Hf(NMe2)2⁻ + NH2 (X = NH2, amido)", "ωB97M-V": 4.3, "PBE0-D3(BJ)": 4.24, "r²SCAN-D4": 4.27, "B2GP-PLYP-D3(BJ)": 4.32}, {"member": "e⁻ + Hf(NMe2)3 → Hf(NMe2)2⁻ + NMe2 (X = NMe2, dimethylamido)", "ωB97M-V": 3.72, "PBE0-D3(BJ)": 3.66, "r²SCAN-D4": 3.67, "B2GP-PLYP-D3(BJ)": 3.85}, {"member": "e⁻ + Hf(NMe2)2(NEtMe) → Hf(NMe2)2⁻ + NEtMe (X = NEtMe, ethylmethylamido)", "ωB97M-V": 3.7, "PBE0-D3(BJ)": 3.64, "r²SCAN-D4": 3.65, "B2GP-PLYP-D3(BJ)": 3.83}, {"member": "e⁻ + Hf(NMe2)2(OH) → Hf(NMe2)2⁻ + OH (X = OH, hydroxo)", "ωB97M-V": 5.45, "PBE0-D3(BJ)": 5.35, "r²SCAN-D4": 5.47, "B2GP-PLYP-D3(BJ)": 5.5}, {"member": "e⁻ + Hf(NMe2)2(OMe) → Hf(NMe2)2⁻ + OCH3 (X = OMe, methoxo)", "ωB97M-V": 4.92, "PBE0-D3(BJ)": 4.81, "r²SCAN-D4": 4.9, "B2GP-PLYP-D3(BJ)": 5.06}, {"member": "e⁻ + Hf(NMe2)2(OEt) → Hf(NMe2)2⁻ + OEt (X = OEt, ethoxo)", "note": "OEt keeps 1 imaginary mode, of up to 64i cm⁻¹, which pushing the atoms that way didn't remove.", "ωB97M-V": 4.91, "PBE0-D3(BJ)": 4.8, "r²SCAN-D4": 4.87, "B2GP-PLYP-D3(BJ)": 5.06}, {"member": "e⁻ + Hf(NMe2)2(OiPr) → Hf(NMe2)2⁻ + OiPr (X = OiPr, isopropoxo)", "ωB97M-V": 5.03, "PBE0-D3(BJ)": 4.92, "r²SCAN-D4": 4.99, "B2GP-PLYP-D3(BJ)": 5.18}], "agreement": {"margin": 0.05, "all methods": {"on_each_member's_sign": {"agree": 17, "disagree": 0}, "on_each_pair's_order": {"agree": 125, "disagree": 1, "too_close_to_tell": 10}}, "PBE0-D3(BJ) against ωB97M-V": {"on_each_member's_sign": {"agree": 17, "disagree": 0}, "on_each_pair's_order": {"agree": 126, "disagree": 0, "too_close_to_tell": 10}, "mean_difference": -0.0576, "mean_absolute_difference_as_percent_of_the_mean_size": 1.9, "mean_absolute_difference_in_changes_between_members_as_percent_of_their_mean_size": 6.4}, "r²SCAN-D4 against ωB97M-V": {"on_each_member's_sign": {"agree": 17, "disagree": 0}, "on_each_pair's_order": {"agree": 126, "disagree": 0, "too_close_to_tell": 10}, "mean_difference": -0.00471, "mean_absolute_difference_as_percent_of_the_mean_size": 2.1, "mean_absolute_difference_in_changes_between_members_as_percent_of_their_mean_size": 11.4}, "B2GP-PLYP-D3(BJ) against ωB97M-V": {"on_each_member's_sign": {"agree": 17, "disagree": 0}, "on_each_pair's_order": {"agree": 126, "disagree": 0, "too_close_to_tell": 10}, "mean_difference": 0.0853, "mean_absolute_difference_as_percent_of_the_mean_size": 2.3, "mean_absolute_difference_in_changes_between_members_as_percent_of_their_mean_size": 7.8}}}]}